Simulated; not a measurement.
{"formula": "NaLiTeSe3", "space_group": "P2_1/m", "property": "orbital make-up of the electronic states", "method": {"name": "r²SCAN+rVV10, with Löwdin's projections of the states", "program": "our DFT code", "known_error": "In our tests on 61 crystals, our DFT code and VASP agreed within 0.05 eV on a centre and 1 point on a share nine times in ten, but another choice of orbitals often changes a share by 10 to 60% of itself, and typically moves a centre by 0.1 eV, or by 0.3 for an early metal's d and 0.7 for a metal's p."}, "notes": ["Our DFT code projects the states on free atoms' orbitals, made orthogonal by Löwdin's method, and our own script averages over energy, so counts and shares are approximate.", "A shell's centre is the mean energy of the middle 80% of its filled states, over all its element's atoms, and its marks are the means around their 10% and 90% points. Its count includes its share of the bonds, so a formally empty shell has one too.", "Energies are from the valence-band top, and states are counted down to −17 eV. A shell may have gaps between its marks, so its centre is a mean and needn't be a level. Weight in a distant band can pull a mark far out, and the centre too.", "The shares of the highest filled and the lowest empty state are means over any states that are degenerate with them. Those within 0.3 eV can differ, since a flatter band nearby can outweigh that state.", "The rest of the states lies in shells that aren't named, such as most elements' outer s, or in no orbital, as between the atoms. Most metals' empty p shells aren't projected on, so their neighbours' counts and shares take in part of that weight.", "These states are calculated without spin–orbit coupling, which would split Se 4p and Te 5p.", "The remaining notes are on the crystal's structure and ground state.", "Without spin–orbit coupling, a narrow gap in r²SCAN+rVV10 of a compound of Sb, Te, Hg or Tl can be too wide as well as too narrow."], "values": {"filled_shells": {"Te 5s": {"electrons_per_atom": 2.0, "centre_eV": -11.17, "lower_mark_eV": -14.2, "upper_mark_eV": -3.1}, "Te 5p": {"electrons_per_atom": 3.2, "centre_eV": null, "lower_mark_eV": null, "upper_mark_eV": -3.0}, "Se 4p": {"electrons_per_atom": 4.8, "centre_eV": -1.87, "lower_mark_eV": -4.4, "upper_mark_eV": -0.6}}, "shares_within_0.3_eV_of_the_valence_band_top_percent": {"Se 4p": 85, "Te 5s": 12, "Te 5p": 1, "the rest": 2}, "shares_within_0.3_eV_of_the_conduction_band_bottom_percent": {"Te 5p": 46, "Se 4p": 39, "the rest": 14}, "shares_of_the_highest_filled_state_percent": {"Se 4p": 85, "Te 5s": 13, "Te 5p": 1, "the rest": 2}, "shares_of_the_lowest_empty_state_percent": {"Te 5p": 49, "Se 4p": 33, "the rest": 18}}, "structure": {"cell": {"a": 7.313, "b": 4.045, "c": 10.318, "beta": 102.24}, "sites": [["Na", "2e", 0.1353, 0.25, 0.1699], ["Li", "2e", 0.8724, 0.25, 0.4288], ["Te", "2e", 0.3656, 0.25, 0.822], ["Se", "2e", 0.0144, 0.25, 0.6796], ["Se", "2e", 0.5231, 0.25, 0.3301], ["Se", "2e", 0.7377, 0.25, 0.0077]], "relaxed_in": "r²SCAN+rVV10", "starting_structure": "a calculated one from the Alexandria database"}, "ground_state": {"method": "r²SCAN+rVV10", "program": "our DFT code", "energy_above_hull_meV_per_atom": 39, "magnetic_order": "none"}, "notes_on_the_results": {"notes": ["Part of Te 5p lies far down, among the s bands, which pull its lower mark down to −9.7 eV, and can pull its centre too, which comes out at −4.46 eV, so neither is given as a value."]}, "run_times": {"this_property": ["Our DFT code, r²SCAN+rVV10 single point with density of states (12 atoms, 84 k-points, 672-point k-mesh for the density of states): 19 s on 16 vCPUs (AMD EPYC)."]}}